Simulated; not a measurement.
{"formula": "BiZr4Te3", "space_group": "Pmmn", "property": "relaxed structure and formation energy", "method": {"name": "r²SCAN+rVV10", "program": "dft", "known_error": "On layered crystals in our tests, it missed measured formation enthalpies by 0.08 eV per atom and volumes by 1.9% on average. Its competing phases and elements may have used any of our builds. Put on one zero, their energies agreed within 0.13 meV per atom in nine of ten, but about one magnetic run in fifty ended in another state."}, "notes": ["A learned potential took the relaxation's first steps, and DFT finished it. No distortion of lower symmetry was looked for, except any that an order of spins or orbitals brings, so the crystal may be unstable against one.", "The values with spin–orbit coupling rest on a further run, with no atom moved. All the others leave it out.", "The hull is built from a list of measured and predicted phases of these elements, in the same method. Most of those were relaxed by a learned potential and then loosely by DFT, which in a few left the potential's cell as it was.", "In our tests the cohesive energies of 22 transition metals missed by 0.4 eV per atom on average, and a compound carries its elements' errors in proportion.", "Without spin–orbit coupling, which lowers free atoms of Tl, Pb, Bi and Po, the cohesive energy is too high.", "The states at the Fermi level are averaged over about 0.1 eV.", "A label such as Zr1 counts that element's sites, in the structure's order.", "Our list of phases has no other structure of this formula, so none was compared."], "values": {"formation_energy_eV_per_atom": -0.903, "energy_above_hull_meV_per_atom": 31, "cohesive_energy_eV_per_atom": 5.15, "band_gap_eV": 0.0, "states_at_fermi_level_per_eV_per_atom": 0.59, "unenhanced_sommerfeld_coefficient_mJ_per_K2_per_mol_of_atoms": 1.38, "density_g_per_cm3": 7.72, "volume_Å3_per_atom": 25.72, "magnetic_order": "none", "formation_energy_with_spin_orbit_eV_per_atom": -0.893, "band_gap_with_spin_orbit_eV": 0.0, "states_at_fermi_level_with_spin_orbit_per_eV_per_atom": 0.6, "dimensions_of_bonding": 2, "is_polar": false, "nearest_neighbours_Å": {"Zr–Te": 2.94, "Bi–Zr": 3.0}, "neighbours": {"Bi": "5 Zr (2 at 3.00, 2 at 3.01 and 1 at 3.17 Å)", "Zr1": "4 Te (2 at 2.94 and 2 at 2.95 Å), 1 Bi at 3.17 Å and 8 Zr (2 at 3.23, 2 at 3.26 and 4 at 3.79 Å)", "Zr2": "3 Te (2 at 2.95 and 1 at 3.04 Å), 2 Bi at 3.01 Å and 8 Zr (4 at 3.23 and 4 at 3.80 Å)", "Zr3": "4 Te (2 at 2.94, 1 at 2.95 and 1 at 3.04 Å), 1 Bi at 3.00 Å and 8 Zr (4 at 3.23 to 3.26 and 4 at 3.79 to 3.80 Å)", "Te1": "5 Zr (4 at 2.95 and 1 at 3.04 Å)", "Te2": "5 Zr (3 at 2.94, 1 at 2.95 and 1 at 3.04 Å)"}, "lowest_mixture_of_other_formulas": [{"formula": "ZrTe", "space_group": "P-6m2", "share_of_atoms": 0.75, "formation_energy_eV_per_atom": -1.074, "structure_is_from": "the Materials Project"}, {"formula": "ZrBi", "space_group": "Cmcm", "share_of_atoms": 0.25, "formation_energy_eV_per_atom": -0.51, "structure_is_from": "the Materials Project"}], "energy_above_that_mixture_meV_per_atom": 31}, "structure": {"origin_choice": 2, "cell": {"a": 5.364, "b": 10.728, "c": 7.151}, "sites": [["Bi", "2a", 0.25, 0.25, 0.1851], ["Zr", "2a", 0.25, 0.25, 0.6286], ["Zr", "2b", 0.25, 0.75, 0.6242], ["Zr", "4e", 0.25, 0.5006, 0.3719], ["Te", "2b", 0.25, 0.75, 0.1997], ["Te", "4e", 0.25, 0.5006, 0.7965]], "relaxed_in": "r²SCAN+rVV10", "before_relaxation": {"source": "a calculated one from the Alexandria database", "space_group": "Pmmn", "origin_choice": 2, "cell": {"a": 5.388, "b": 10.778, "c": 7.245}, "sites": [["Bi", "2a", 0.25, 0.25, 0.1839], ["Zr", "2a", 0.25, 0.25, 0.6263], ["Zr", "2b", 0.25, 0.75, 0.6221], ["Zr", "4e", 0.25, 0.501, 0.374], ["Te", "2b", 0.25, 0.75, 0.2013], ["Te", "4e", 0.25, 0.5008, 0.7942]]}}, "notes_on_the_results": {"notes": ["Through its 4 Te, Zr1 shares edges with 4 Zr, and corners with 8 Zr (Zr–Te–Zr 65 to 131°). Through its 3 Te, Zr2 shares edges with 2 Zr, and corners with 8 Zr (Zr–Te–Zr 65 to 131°). Through its 4 Te, Zr3 shares edges with 5 Zr, and corners with 6 Zr (Zr–Te–Zr 66 to 132°). That count leaves out Bi.", "The strongest bonds, judged by their lengths, form layers, and the shortest contact between those is Bi–Te at 3.84 Å.", "The formation energy is relative to rhombohedral Bi, ω-Zr (lower in r²SCAN+rVV10 than its usual form) and trigonal Te.", "No lower state came from starting with parallel spins. The first, coarse run had moments, which died in the relaxation."]}, "run_times": {"relaxation_and_ground_state": ["The learned potential PET-MAD, first guess at the structure, which DFT may not use (16 atoms): 23 s on 4 vCPUs (Intel Xeon).", "r²SCAN+rVV10 single point, 4 runs (16 atoms): from 13 s (80 k-points, light settings) to 68 s (80 k-points, spin-polarised, light settings) on 4 vCPUs (Intel Xeon), summing to 2.3 min.", "r²SCAN+rVV10 relaxation, 3 runs (16 atoms): from 3.0 min (96 k-points, spin-polarised, 9 steps) to 5.5 min (240 k-points, 5 steps) on 4 vCPUs, summing to 14 min.", "r²SCAN+rVV10 single point with band energies (16 atoms, 108 k-points, bands at 129 k-points): 64 s on 4 vCPUs (AMD EPYC 9R45).", "r²SCAN+rVV10 single point with density of states (16 atoms, 64 k-points, 512-point k-mesh for the density of states): 40 s on 4 vCPUs (AMD EPYC 9R45).", "r²SCAN+rVV10+SOC single point with density of states (16 atoms, 64 k-points, 512-point k-mesh for the density of states): 68 s on 16 vCPUs (AMD EPYC).", "Together these used 91 vCPU-minutes."]}}